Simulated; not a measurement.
{"subject": "β-Ga₂O₃ with Re on 1.67% of the Ga sites (6.3×10²⁰ cm⁻³)", "series": ["Dopants on 1.67% of the Ga sites of β-Ga₂O₃ (6.3×10²⁰ cm⁻³)", "Re on Ga in β-Ga₂O₃"], "host": {"name": "β-Ga₂O₃", "space_group": "C2/m", "conventional_vectors_ang": {"a": [12.256, 0.0, 0.005], "b": [0.0, 3.04, 0.0], "c": [-1.389, 0.0, 5.641]}, "about": "Its lattice was relaxed beforehand in our DFT code, with r²SCAN.", "conduction_edge_at": "Γ", "valence_edge_at": "a point 0.70 Å⁻¹ from Γ"}, "cell": {"about": "One neutral dopant in a periodic cell with the undoped lattice, so the dopants form an ordered array, all of them substitutional, with no pairs, clusters or compensating defects. It doesn't show whether so much can be dissolved, or how much of it would be active in a real sample. In particular, one neutral dopant can't form a negative DX centre by taking another's electron.", "formula": "Ga59O90Re", "nearest_dopants_apart_ang": 12.1, "vectors_ang": [[7.517, 7.599, -5.638], [7.517, -7.599, -5.638], [-10.868, 0.0, -5.646]]}, "structure": {"method": "r²SCAN in VASP 6.6.1 (our patched build), on a k-mesh of 3×3×3, through Γ, with our own optimiser. PBEsol first relaxed 9 starts with no symmetry in a cell of 60 atoms: the dopant on each of the 2 distinct sites, and on the best one or two, with its neighbours moved out or in, with a bond broken in either of two ways, and shaken. r²SCAN then relaxed the lowest few there, each with the symmetry that it nearly had, and the best once more with no symmetry and a bond stretched. That search was repeated in a cell of 30 atoms, where free electrons cost more, and its best form, if new, was tried too. The lowest, and up to five others that might be lower at this concentration, were then relaxed in this cell. A form with less symmetry is taken only if it's lower by about 0.03 eV. In r²SCAN, a dopant whose valence differs from the replaced atom's began with a moment, and unless one is given lost it, or was lower without it. A hybrid's own relaxation, which wasn't run, might trap a carrier that this leaves free.", "known_error": "The search can miss a lower form for a dopant with two or more spare electrons. ", "site": "Ga 4i, beside 6 O", "point_group": "m", "keeps_the_site's_symmetry": true, "dopant's_move_ang": 0.04, "bonds_ang": ["O 2.016", "O 2.028", "O 2.028", "O 2.045", "O 2.096", "O 2.096"], "moment_bohr_magnetons": 2.58, "the_replaced_atom's_bonds_ang": ["O 1.938", "O 1.945", "O 1.945", "O 2.012", "O 2.073", "O 2.073"], "atoms_near_the_dopant_ang": ["Re 0.000 0.000 0.000", "O 1.969 0.000 0.430", "O -0.352 1.590 1.209", "O -0.352 -1.590 1.209", "O -1.937 0.000 -0.656", "O 0.154 -1.584 -1.364", "O 0.154 1.585 -1.364", "Ga 0.002 3.107 0.032", "Ga 0.002 -3.107 0.032", "Ga -1.760 -1.551 -2.082", "Ga -1.760 1.551 -2.082", "Ga -3.275 0.000 0.674", "Ga 0.113 1.532 2.996", "Ga 0.113 -1.532 2.996", "Ga 2.950 -1.552 0.680", "Ga 2.950 1.552 0.680", "O 2.471 0.000 -2.344", "O 1.104 0.000 3.239", "Ga 1.504 -1.529 -2.680", "Ga 1.504 1.529 -2.680", "O -1.366 0.000 -3.190", "O 1.914 3.046 0.378", "O 1.914 -3.046 0.378", "O -1.905 3.048 -0.661", "O -1.905 -3.048 -0.661", "O -2.734 0.000 2.425"], "other_forms": [{"energy_over_it_eV": 1.07, "site": "Ga 4i, beside 6 O", "point_group": "m", "keeps_the_site's_symmetry": true, "dopant's_move_ang": 0.04, "bonds_ang": ["O 1.968", "O 2.046", "O 2.052", "O 2.052", "O 2.129", "O 2.129"]}]}, "lattice_strain": {"method": "r²SCAN in VASP 6.6.1 (our patched build): the doped cell's stress, less the undoped cell's and corrected for the plane waves' cutoff and the forces left on its atoms, over the host's stiffness. This is the strain that would free the cell, to first order, averaged over the dopant's orientations. It includes the free carriers' own effect. The bands below are at the undoped lattice, and the gap's further change is the undoped host's under this strain, in r²SCAN.", "known_error": "Against measured lattices, for 17 dopants in Si, Ge, diamond, GaAs, GaSb and two oxides, the median error in the strain over the dopants' density was 0.25 Å³, or 9%, with every sign right, which passed our check. In those oxides, Nb's in SrTiO₃ was 1% too large, and Sn's in In₂O₃ 37% too small. It has no layered host. ", "mean_linear_strain_percent": 0.196, "by_axis_percent": {"along a": 0.194, "along b": 0.26, "normal to a and b": 0.134}, "linear_strain_over_the_dopants'_density_ang3": 3.09, "gap's_further_change_eV": -0.046}, "bands": {"method": "Each method is a self-consistent run in VASP 6.6.1 (our patched build) on the structure above, with a Gaussian smearing of 0.08 eV and no spin–orbit coupling. Our own script unfolds its orbitals by projecting them on the host's Bloch states. A doped cell's band edge is where most of the weight of the host's edge state has gone, so the dopant's own states may lie in the gap beyond it. Where the dopant splits degenerate states, an edge or valley is the mean of those that fold onto one k-point of the cell. Changes are from the same cell with no dopant, and an edge's own shift is against the mean potential at the cores of the host's atoms beyond the dopant's neighbours. A share on an atom is that of the weight within all the atoms' spheres. Carriers count as free where over half of their orbital (or 35%, if that gives a whole number of them) lies on the host's few states nearest the edge, or nearly all on its nearest dozen, and the edge itself holds some. Two filled orbitals that share one such state evenly count as one. The plane waves reach 430 eV, with the PAW files Ga_d_GW, O_GW and Re_pv. The undoped host's Fermi surface for that many carriers comes from fine k-meshes of its primitive cell, in the same method, at 0 K, and gives the rigid bands' values. The unfolded band's shift and slope at one pair of k-points then give the values with the dopant, and those with the same carriers in a uniform background in its place. Those points lie away from the array's Bragg planes, on HSE06's surface for the nearest of 0.5, 1, 2 or 3 carriers in the cell. An ordered array also slows an orbital just by mixing in the host's states that it folds nearby, as a random alloy wouldn't. So the slope is divided by that which the same mixture of up to 14 of the nearest would have in the rigid bands. The Fermi level and the edges keep the array's repulsion between those states, except among nearly level ones, whose mean is taken. The optical mass is ne²/ε₀ωp², with ωp unscreened, so a measured plasma edge lies lower by about √ε∞. It has no enhancement by phonons. None of these functionals has the carriers' dynamical screening, which narrows a real doped crystal's gap, and only the hybrid has part of their exchange. The absorption edge is the lowest vertical transition that the carriers don't block, whether or not it's allowed, with no excitons or band tails. The band that holds no carriers is taken to shift as its edge does. The array folds host states near the conduction edge onto each other, and the dopant's self-consistent potential mixes them. The scattering potential is the root-mean-square matrix element between those that first become nearly level, about 0.92 eV from the edge and 0.56 Å⁻¹ apart, times the cell's volume. Where a second band is nearly level at the same wavevector, the mean includes the element with it too, which may be zero by symmetry. In the Born approximation the rate of scattering between them goes as its square. It isn't a mobility, and says nothing of scattering between other states. It's left out where the dopant mixes them strongly with further levels. Levels are from the doped cell's valence edge, and their ranges are over the k-points that were run. The dopant's own are the states with over a quarter of their weight on it, within the energies that were looked at.", "known_error": "The masses missed our check against measured plasma energies: for 10 pairs of host and dopant, HSE06's median error was 32%, and the meta-GGAs' 19 to 34%. In HSE06, Mo in In₂O₃ got no mass, and counts as a miss. P in Ge was within 1%, Sn in In₂O₃ about 10% too light, C in GaAs 45% too heavy, and Nb in SrTiO₃ 65% too light. Two labs' masses for Al in ZnO themselves differ by a factor of 1.8. The rise of the absorption edge, or of the Fermi level over the valence edge, missed our check: for 10 donors in oxides and GaN, HSE06's was always above the measured one, by a median of 0.24 eV, or 82%, and the meta-GGAs' by 0.23 to 0.29 eV. It had the right order in 39 of the 41 pairs of one lab's samples that differ by over 0.05 eV. The gap's narrowing by carriers missed our check: for Si in β-Ga₂O₃ and Zn in GaAs, HSE06 gave only about 12% of that inferred from measurements, and the meta-GGAs about 5%. Which of a dopant's carriers are bound, and its own levels, weren't checked against measurements, and one dopant in a cell can't be a mixture of charge states. Mo on 6.25% of In₂O₃'s In sites has no free electrons here in HSE06, though measured Mo-doped films have 2 to 5×10²⁰ cm⁻³. In our tests on F in ZnO and Al in Si, a cutoff of 620 eV with finer grids moved the meta-GGAs' change of gap, Fermi level and mass by at most 1%. For Al in 54 atoms of Si, a finer k-mesh moved HSE06's by 3%, 1% and under 1%. The array's shape matters. For 147 dopants in two shapes of cell, scaled to one concentration, r²SCAN's change of gap differed by a median of 0.012 eV (28% of it), and for one in ten by over 0.04 eV, or more than its own size. Between two shapes of cell, for 120 donors and acceptors in r²SCAN, the dopant's effect on the Fermi level differed by a median of 0.006 eV (2% of its depth), and for one in ten by over 0.04 eV (9%). Its effect on the mass differed by under 4% of the mass for nine in ten. ", "r²SCAN, a meta-GGA": {"k_mesh": "3×3×3, through Γ", "spin": "It was started with a moment, and the array's moments are all parallel. An edge's level is the two spins' mean.", "outcome": "States that aren't host-like lie at the Fermi level and pin it, so each dopant gives about 0.51 free electrons to the host's conduction band, or 3.2×10²⁰ cm⁻³. That is our estimate of what the band holds once it has one Fermi level with those states, whose own levels are held fixed. The run's coarse k-mesh counts 0.56. It's more sensitive still to the dopant's bonds, which are r²SCAN's in every method. ", "moment_bohr_magnetons": {"cell": 2.58, "in_the_dopant's_sphere": 2.07, "in_its_neighbours'": 0.2}, "undoped_gap_eV": 2.964, "gap_change_eV": 0.045, "conduction_edge": {"shift_eV": 0.019, "weight_kept_percent": 99, "on_the_dopant_percent": 0.9, "minority_spin_over_majority_eV": 0.006}, "valence_edge": {"shift_eV": -0.026, "weight_kept_percent": 98, "on_the_dopant_percent": 0.0, "minority_spin_over_majority_eV": 0.006}, "free_electrons": {"with_the_dopant": {"fermi_level_above_the_conduction_edge_eV": 0.573, "fermi_level_above_the_valence_edge_eV": 3.582, "absorption_edge's_rise_eV": 0.615}, "undoped_with_rigid_bands": {"fermi_level_above_the_conduction_edge_eV": 0.573, "absorption_edge's_rise_eV": 0.573, "optical_mass_in_electron_masses": 0.345, "optical_mass_by_axis": {"along a": 0.35, "along b": 0.348, "normal to a and b": 0.337}, "unscreened_plasma_energy_eV": 1.14, "states_at_the_fermi_level_per_eV_cm3": 9.7e+20}, "rigid_bands'_change_with_spin_orbit_coupling": {"fermi_level's_depth_eV": 0.0, "optical_mass_percent": 0}}, "scattering_potential_for_electrons_eV_ang3": 15.0, "impurity_bands_in_the_gap": [{"spin": "majority", "mean_eV": 1.88, "range_eV": [1.8, 1.96], "filled_percent": 100, "on_the_dopant_percent": 73, "on_its_neighbours_percent": 17, "can_hold_electrons": 3}], "dopant's_own_levels": [{"shell": "d", "lies": "in the gap", "spin": "majority", "mean_eV": 1.87, "range_eV": [1.8, 1.96], "filled_percent": 100, "on_the_dopant_percent": 73}, {"shell": "d", "lies": "in the conduction band", "spin": "minority", "mean_eV": 3.58, "range_eV": [3.56, 3.61], "filled_percent": 43, "on_the_dopant_percent": 76}, {"shell": "d", "lies": "in the conduction band", "spin": "minority", "mean_eV": 4.37, "range_eV": [4.24, 4.49], "filled_percent": 0, "on_the_dopant_percent": 64}], "energies_looked_at_eV": [-1.2, 6.5], "notes": ["We couldn't follow the unfolded band at the sampled k-points, where the dopant mixes strongly with it or another band crosses it, so it's given no mass, and its Fermi level takes the host's band as rigid beyond the edge."]}, "TASK, a meta-GGA made for band gaps": {"k_mesh": "3×3×3, through Γ", "spin": "It was started with a moment, and the array's moments are all parallel. An edge's level is the two spins' mean.", "outcome": "States that aren't host-like lie at the Fermi level and pin it, so each dopant gives about 0.24 free electrons to the host's conduction band, or 1.5×10²⁰ cm⁻³. That is our estimate of what the band holds once it has one Fermi level with those states, whose own levels are held fixed. The run's coarse k-mesh counts 0.17. It's more sensitive still to the dopant's bonds, which are r²SCAN's in every method. ", "moment_bohr_magnetons": {"cell": 2.2, "in_the_dopant's_sphere": 1.91, "in_its_neighbours'": 0.06}, "undoped_gap_eV": 4.06, "gap_change_eV": 0.042, "conduction_edge": {"shift_eV": 0.028, "weight_kept_percent": 97, "on_the_dopant_percent": 1.5, "minority_spin_over_majority_eV": 0.005}, "valence_edge": {"shift_eV": -0.014, "weight_kept_percent": 99, "on_the_dopant_percent": 0.1, "minority_spin_over_majority_eV": 0.01}, "free_electrons": {"with_the_dopant": {"fermi_level_above_the_conduction_edge_eV": 0.33, "fermi_level_above_the_valence_edge_eV": 4.431, "absorption_edge's_rise_eV": 0.366}, "undoped_with_rigid_bands": {"fermi_level_above_the_conduction_edge_eV": 0.329, "absorption_edge's_rise_eV": 0.329, "optical_mass_in_electron_masses": 0.34, "optical_mass_by_axis": {"along a": 0.349, "along b": 0.34, "normal to a and b": 0.33}, "unscreened_plasma_energy_eV": 0.786, "states_at_the_fermi_level_per_eV_cm3": 7.5e+20}}, "conduction_band_at_the_level_that_0.5_electrons_for_each_dopant_would_reach": {"slope_over_the_undoped_band's": 0.97, "with_only_the_seven_nearest_put_down_to_the_array": 0.97, "with_the_array's_own_slowing": 0.96, "weight_kept_percent": 95, "on_the_dopant_percent": 2.7, "mostly_in_its_shell": "d", "on_the_replaced_atom_when_undoped_percent": 1.0}, "scattering_potential_for_electrons_eV_ang3": 43.0, "impurity_bands_in_the_gap": [{"spin": "majority", "mean_eV": 2.92, "range_eV": [2.79, 3.07], "filled_percent": 100, "on_the_dopant_percent": 77, "on_its_neighbours_percent": 15, "can_hold_electrons": 3}], "dopant's_own_levels": [{"shell": "d", "lies": "in the gap", "spin": "majority", "mean_eV": 2.92, "range_eV": [2.79, 3.07], "filled_percent": 100, "on_the_dopant_percent": 77}, {"shell": "d", "lies": "in the conduction band", "spin": "minority", "mean_eV": 4.42, "range_eV": [4.4, 4.44], "filled_percent": 83, "on_the_dopant_percent": 80}, {"shell": "d", "lies": "in the conduction band", "spin": "minority", "mean_eV": 5.92, "range_eV": [5.7, 6.09], "filled_percent": 0, "on_the_dopant_percent": 65}], "energies_looked_at_eV": [-1.2, 7.6], "notes": ["The sampled k-points lie too far beyond this Fermi surface to give a mass with the dopant."]}, "LAK, a meta-GGA made for gaps and bonding": {"k_mesh": "3×3×3, through Γ", "spin": "It was started with a moment, and the array's moments are all parallel. An edge's level is the two spins' mean.", "outcome": "States that aren't host-like lie at the Fermi level and pin it, so each dopant gives about 0.63 free electrons to the host's conduction band, or 4.0×10²⁰ cm⁻³. That is our estimate of what the band holds once it has one Fermi level with those states, whose own levels are held fixed. The run's coarse k-mesh counts 0.69. It's more sensitive still to the dopant's bonds, which are r²SCAN's in every method. ", "moment_bohr_magnetons": {"cell": 2.69, "in_the_dopant's_sphere": 2.23, "in_its_neighbours'": 0.19}, "undoped_gap_eV": 3.245, "gap_change_eV": 0.043, "conduction_edge": {"shift_eV": 0.015, "weight_kept_percent": 99, "on_the_dopant_percent": 0.8, "minority_spin_over_majority_eV": 0.011}, "valence_edge": {"shift_eV": -0.028, "weight_kept_percent": 98, "on_the_dopant_percent": 0.0, "minority_spin_over_majority_eV": 0.007}, "free_electrons": {"with_the_dopant": {"fermi_level_above_the_conduction_edge_eV": 0.61, "fermi_level_above_the_valence_edge_eV": 3.898, "absorption_edge's_rise_eV": 0.65, "optical_mass_in_electron_masses": 0.407, "unscreened_plasma_energy_eV": 1.16}, "undoped_with_rigid_bands": {"fermi_level_above_the_conduction_edge_eV": 0.631, "absorption_edge's_rise_eV": 0.63, "optical_mass_in_electron_masses": 0.362, "optical_mass_by_axis": {"along a": 0.367, "along b": 0.364, "normal to a and b": 0.355}, "unscreened_plasma_energy_eV": 1.23, "states_at_the_fermi_level_per_eV_cm3": 1.1e+21}}, "conduction_band_at_the_level_that_0.5_electrons_for_each_dopant_would_reach": {"slope_over_the_undoped_band's": 0.89, "with_only_the_seven_nearest_put_down_to_the_array": 0.89, "with_the_array's_own_slowing": 0.89, "weight_kept_percent": 83, "on_the_dopant_percent": 11.0, "mostly_in_its_shell": "d", "on_the_replaced_atom_when_undoped_percent": 0.9}, "scattering_potential_for_electrons_eV_ang3": 12.0, "impurity_bands_in_the_gap": [{"spin": "majority", "mean_eV": 1.5, "range_eV": [1.37, 1.61], "filled_percent": 100, "on_the_dopant_percent": 71, "on_its_neighbours_percent": 19, "can_hold_electrons": 3}], "dopant's_own_levels": [{"shell": "d", "lies": "in the gap", "spin": "majority", "mean_eV": 1.5, "range_eV": [1.37, 1.61], "filled_percent": 100, "on_the_dopant_percent": 71}, {"shell": "d", "lies": "in the conduction band", "spin": "minority", "mean_eV": 3.9, "range_eV": [3.86, 3.93], "filled_percent": 33, "on_the_dopant_percent": 74}, {"shell": "d", "lies": "in the conduction band", "spin": "minority", "mean_eV": 4.71, "range_eV": [4.56, 4.8], "filled_percent": 0, "on_the_dopant_percent": 72}, {"shell": "d", "lies": "in the conduction band", "spin": "majority", "mean_eV": 6.02, "range_eV": [5.86, 6.35], "filled_percent": 0, "on_the_dopant_percent": 37}], "energies_looked_at_eV": [-1.2, 6.8], "notes": ["The mass with the dopant is rough, and may change much with the cell, since the band keeps only 66% of its weight at the sampled k-points."]}, "no_result": {"HSE06": "It wasn't run in this cell."}, "agreement": "The methods disagree on the number of free carriers. At the undoped lattice the gap widens in r²SCAN, TASK and LAK."}, "run_times": ["PBEsol relaxation of a doped cell in VASP, 18 runs (30 to 60 atoms): 56 to 1,752 s each on 8 vCPUs (AMD EPYC, Intel Xeon).", "r²SCAN relaxation of a doped cell in VASP, 10 runs (30 to 150 atoms): 1,102 to 22,506 s each on 32 vCPUs (AMD EPYC, Intel Xeon).", "r²SCAN relaxation of a doped cell in VASP (30 atoms): 899 s on 16 vCPUs (Intel Xeon).", "r²SCAN bands of the doped cell in VASP (150 atoms): 5,296 s on 32 vCPUs (AMD EPYC).", "r²SCAN bands of the undoped cell in VASP (150 atoms): 4,215 s on 32 vCPUs (AMD EPYC).", "TASK bands of the doped cell in VASP (150 atoms): 7,370 s on 32 vCPUs (AMD EPYC).", "TASK bands of the undoped cell in VASP (150 atoms): 4,030 s on 32 vCPUs (AMD EPYC).", "LAK bands of the doped cell in VASP (150 atoms): 7,413 s on 32 vCPUs (AMD EPYC).", "LAK bands of the undoped cell in VASP (150 atoms): 3,169 s on 32 vCPUs (AMD EPYC).", "r²SCAN stress of the doped cell in VASP (150 atoms): 17,338 s on 32 vCPUs (AMD EPYC).", "r²SCAN stress of the undoped cell in VASP (150 atoms): 4,655 s on 32 vCPUs (AMD EPYC)."]}